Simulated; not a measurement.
{"formula": "MgAg3Ga2", "space_group": "Cmmm", "property": "electric field gradients and quadrupole couplings", "method": {"name": "r²SCAN", "program": "dft", "known_error": "In our tests on 74 crystals, 83 quadrupole couplings of various elements lay typically 10% from the measured ones, and within 25% four times in five, though small ones can be far off."}, "notes": ["The gradients are for atoms at rest. Vzz is the tensor's principal value of largest size. A coupling is the size of eQVzz/h, for the isotope's tabulated quadrupole moment Q (Stone, IAEA, INDC(NDS)-0833, 2021). A site's number counts its element's sites in the structure's order."], "caution": "Some of these results are doubtful; see the notes after them.", "structure": {"cell": {"a": 4.065, "b": 12.302, "c": 4.123}, "sites": [["Mg", "2a", 0, 0, 0], ["Ag", "2c", 0.5, 0, 0.5], ["Ag", "4j", 0, 0.1658, 0.5], ["Ga", "4i", 0, 0.3272, 0]], "relaxed_in": "r²SCAN", "starting_structure": "a calculated one from the Alexandria database"}, "values": {"sites": {"Mg": {"Vzz_1e21_V_per_m2": -0.71, "asymmetry": 0.04, "isotope": "25Mg", "quadrupole_coupling_size_MHz": 3.4, "highest_NQR_line_MHz": 1.02}, "Ag1": {"Vzz_1e21_V_per_m2": 2.37, "asymmetry": 0.39}, "Ag2": {"Vzz_1e21_V_per_m2": 0.86, "asymmetry": 0.12}, "Ga": {"Vzz_1e21_V_per_m2": 1.32, "asymmetry": 0.11, "Vzz_axis": "along c", "isotope": "69Ga", "quadrupole_coupling_size_MHz": 5.46, "highest_NQR_line_MHz": 2.73}}}, "ground_state": {"method": "r²SCAN", "program": "dft", "energy_above_hull_meV_per_atom": 43, "magnetic_order": "none"}, "notes_on_the_results": {"notes": ["By Löwdin's projections, Ga's p orbital along the axis of Vzz holds 0.91 electrons, and the two across it 0.89 each on average. These counts move charge from anions to cations, so they compare only between sites with like neighbours, and to about 0.03 electron. In our tests an imbalance of under 0.2 electron followed the gradient poorly.", "At Mg, Ag1 and Ag2, a coarser mesh of k-points may change the gradient by up to a quarter, or by 0.04 × 10²¹ V/m² where it is small."]}, "run_times": {"this_property": ["r²SCAN single point with electric field gradients, 2 runs (6 atoms): 12 s (1,920 k-points) and 16 s (3,900 k-points) on 16 vCPUs (AMD EPYC).", "r²SCAN single point (6 atoms, 864 k-points): 22 s on 4 vCPUs (AMD EPYC).", "Together these used 8.9 vCPU-minutes."]}}